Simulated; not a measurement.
{"formula": "Rh5AuIn4", "space_group": "P4/mmm", "property": "orbital make-up of the electronic states", "method": {"name": "r²SCAN, with Löwdin's projections of the states", "program": "our DFT code", "known_error": "In our tests on 61 crystals, our DFT code and VASP agreed within 0.05 eV on a centre and 1 point on a share nine times in ten, but another choice of orbitals often changes a share by 10 to 60% of itself, and typically moves a centre by 0.1 eV, or by 0.3 for an early metal's d and 0.7 for a metal's p."}, "notes": ["Our DFT code projects the states on free atoms' orbitals, made orthogonal by Löwdin's method, and our own script averages over energy, so counts and shares are approximate.", "A shell's centre is the mean energy of the middle 80% of its filled states, over all its element's atoms, and its marks are the means around their 10% and 90% points. Its count includes its share of the bonds, so a formally empty shell has one too.", "Energies are from the Fermi level, and states are counted down to −12 eV, or −17 for In 5s and In 5p. A shell may have gaps between its marks, so its centre is a mean and needn't be a level. Weight in a distant band can pull a mark far out, and the centre too.", "Densities of states are of both spins, and are converged to about 5%, except beside narrow peaks and in dips. Those at the Fermi level are averaged over about 0.1 eV, so beside a steep edge they take in its tail.", "The rest of the states lies in shells that aren't named, such as most elements' outer s, or in no orbital, as between the atoms. Most metals' empty p shells aren't projected on, so their neighbours' counts and shares take in part of that weight.", "These states are calculated without spin–orbit coupling, which would split Au 5d and In 5p."], "values": {"filled_shells": {"Rh 4d": {"electrons_per_atom": 8.5, "centre_eV": -2.24, "lower_mark_eV": -4.5, "upper_mark_eV": -0.7}, "Au 5d": {"electrons_per_atom": 9.7, "centre_eV": -3.95, "lower_mark_eV": -5.3, "upper_mark_eV": -1.3}, "In 5s": {"electrons_per_atom": 1.0, "centre_eV": -6.82, "lower_mark_eV": -9.0, "upper_mark_eV": -3.9}, "In 5p": {"electrons_per_atom": 2.0, "centre_eV": -4.09, "lower_mark_eV": -7.6, "upper_mark_eV": -1.4}}, "states_at_the_fermi_level_per_eV_per_atom": 0.38, "mean_states_per_eV_per_atom_in_ranges_from_the_fermi_level": {"−1.5 to 0 eV": 1.0, "−0.3 to 0 eV": 0.58, "0 to 0.3 eV": 0.35, "0 to 1.5 eV": 0.4}, "shares_at_the_fermi_level_percent": {"Rh 4d": 75, "In 5p": 13, "Au 5d": 6, "In 5s": 1, "the rest": 5}, "states_at_the_fermi_level_per_eV_per_atom_of_its_element": {"Rh 4d": 0.57, "Au 5d": 0.22, "In 5s": 0.01, "In 5p": 0.12}}, "structure": {"cell": {"a": 3.203, "c": 15.898}, "sites": [["Rh", "1a", 0, 0, 0], ["Rh", "2g", 0, 0, 0.1996], ["Rh", "2g", 0, 0, 0.3972], ["Au", "1d", 0.5, 0.5, 0.5], ["In", "2h", 0.5, 0.5, 0.1014], ["In", "2h", 0.5, 0.5, 0.3049]], "relaxed_in": "r²SCAN", "starting_structure": "a calculated one from the Alexandria database"}, "ground_state": {"method": "r²SCAN", "program": "our DFT code", "energy_above_hull_meV_per_atom": 38, "magnetic_order": "none"}, "notes_on_the_results": {"notes": ["Within 1.5 eV of the Fermi level the density of states, per eV and atom and averaged over about 0.1 eV, is highest (2.08) at −1.45 eV. It stays above half of that from −2.63 to −1.18 eV, which reaches beyond those 1.5 eV. Within 1.5 eV of the Fermi level it is lowest (0.33) at +0.10 eV."]}, "run_times": {"this_property": ["Our DFT code, r²SCAN single point with density of states (10 atoms, 363 k-points, 2,000-point k-mesh for the density of states): 17 s on 16 vCPUs (AMD EPYC)."]}}